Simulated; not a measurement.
{"formula": "ScAu8Ga2", "space_group": "C2/m", "property": "optical response and colour of a metal", "method": {"name": "r²SCAN", "program": "dft", "known_error": "In our tests on 21 metals, its reflectance near 633 nm missed the measured one by 4 percentage points in the median, but by 19 to 28 in copper, TiN and AuAl₂, and in an earlier test by 38 in VN."}, "notes": ["The spectrum is that of independent particles, without local fields or spin–orbit coupling. The free electrons' damping isn't calculated, but taken as 0.1 eV. The transitions between bands are smeared by 0.1 eV, and their lifetimes, which would smooth peaks and dips, are left out.", "A reflectance is a flat surface's at normal incidence, and the colour is that of its mirror reflection in daylight. They and ε are means over polarisations. The film is free-standing and has that mean ε, and the sunlight is AM1.5G. The sphere is far smaller than the wavelength, and a value for a range is a mean over photon energy.", "r²SCAN puts the filled d bands of Au too high, so any transitions from them begin too low, in a true metal by some tenths of an eV.", "The lowest plasmon is taken as the first energy at which ε₁ rises through zero with an ε₂ under 2, or under 5 if that zero is sharp. The strongest peak of energy loss can lie far higher. Over 8 eV ε₁ often grazes zero, so the plasmon can be many eV wide, and another zero could have counted. Its energy hasn't been tested against measurement."], "caution": "The crystal's structure or ground state is in some doubt; see the notes after the results.", "structure": {"cell": {"a": 16.022, "b": 3.706, "c": 7.096, "beta": 109.54}, "sites": [["Sc", "2a", 0, 0, 0], ["Au", "4i", 0.1282, 0, 0.4181], ["Au", "4i", 0.155, 0, 0.8329], ["Au", "4i", 0.3515, 0, 0.8743], ["Au", "4i", 0.4872, 0, 0.2934], ["Ga", "4i", 0.2774, 0, 0.3301]], "relaxed_in": "r²SCAN", "starting_structure": "a calculated one from the Alexandria database"}, "values": {"unscreened_plasma_energy_of_free_electrons_eV": 4.05, "least_unscreened_plasma_energy_over_polarisations_eV": 3.29, "polarisation_of_plasmon_and_onset": "in the direction in which the crystal conducts best", "lowest_plasmon_eV": 10.81, "interband_onset_eV": null, "reflectance_percent": {"450 nm": 65, "550 nm": 66, "633 nm": 66, "650 nm": 66}, "permittivity_at_633_nm": {"ε1": -11, "ε2": 28}, "interband_ε2": {"0.5 eV": 59, "0.75 eV": 70, "1 eV": 57, "1.25 eV": 52, "1.5 eV": 39, "2 eV": 27, "3 eV": 11, "5 eV": 5.9}, "plasmonic_quality_−ε1/ε2_at_633_nm": 0.38, "colour_CIELAB": {"L*": 85, "a*": 0, "b*": 1, "C*": 1}, "sunlight_absorbed_by_an_opaque_piece_percent": 33, "daylight_through_a_10_nm_film_percent": 17, "width_of_hyperbolic_range_eV": 0.0, "absorption_of_a_small_sphere_in_water_um2_per_um3": {"400 to 700 nm": 14, "700 to 1350 nm": 3.2}, "mean_interband_ε2_from_800_to_2500_nm": 57}, "ground_state": {"method": "r²SCAN", "program": "dft", "energy_above_hull_meV_per_atom": 57, "magnetic_order": "none"}, "notes_on_the_results": {"notes": ["The free electrons' plasma energy is 4.05 eV (4.7 nearly perpendicular to the bc plane, 4.1 along b and 3.3 at 6° from c). The plasmon is given for light polarised in the direction in which the crystal conducts best. With the transitions between bands, the lowest plasmon lies at 10.81 eV, where that polarisation's ε₁ rises through zero and ε₂, with the free electrons' part, is 1.8.", "For light polarised in the direction in which the crystal conducts best, the ε₂ of the transitions between bands is already over 1 at 0.3 eV, the lowest energy that is looked at, so no onset is given. A clear window, in which it stays under 1 just above the plasmon, is looked for only where the plasmon lies under 5 eV.", "At 633 nm, depending on the polarisation, the reflectance runs from 63 to 70%, a contrast of 7 points.", "The absorption of a small sphere of it in water has no strong, clear peak between 0.5 and 5 eV, but rises to 84 μm² per μm³ by 5 eV. The sphere's plasmon needs ε₁ near −3.5 and a small ε₂.", "From 0.40 eV to 1.30 eV, ε₁ is negative for one polarisation and positive for another. But to count as hyperbolic it has to be larger in size than ε₂ in both, and no such range is 0.05 eV wide. Within that stretch it comes nearest at 1.02 eV, where ε is −21 + 60i nearly perpendicular to the bc plane and 19 + 55i at 10° from c.", "The remaining notes are on the crystal's structure and ground state.", "The crystal's relaxation moved far from the starting structure."]}, "run_times": {"this_property": ["r²SCAN single point with independent-particle optics (11 atoms, 405 k-points, 160 bands, k·p interpolation between the k-points): 79 s on 16 vCPUs (Intel Xeon)."]}}